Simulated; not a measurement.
{"formula": "VCo2Rh", "space_group": "P4/mmm", "property": "optical response and colour of a metal", "method": {"name": "r²SCAN", "program": "dft", "known_error": "In our tests on 21 metals, its reflectance near 633 nm missed the measured one by 4 percentage points in the median, but by 19 to 28 in copper, TiN and AuAl₂, and in an earlier test by 38 in VN."}, "notes": ["The spectrum is that of independent particles, without local fields or spin–orbit coupling. The free electrons' damping isn't calculated, but taken as 0.1 eV. The transitions between bands are smeared by 0.1 eV, and their lifetimes, which would smooth peaks and dips, are left out.", "A reflectance is a flat surface's at normal incidence, and the colour is that of its mirror reflection in daylight. They and ε are means over polarisations. The film is free-standing and has that mean ε, and the sunlight is AM1.5G. The sphere is far smaller than the wavelength, and a value for a range is a mean over photon energy.", "These are the figures of the magnetic order that is given, and can change much with that order. The plasma energy and colour can be far off if the moments are false.", "The lowest plasmon is taken as the first energy at which ε₁ rises through zero with an ε₂ under 2, or under 5 if that zero is sharp. The strongest peak of energy loss can lie far higher. Over 8 eV ε₁ often grazes zero, so the plasmon can be many eV wide, and another zero could have counted. Its energy hasn't been tested against measurement.", "The remaining notes are on the crystal's structure and ground state.", "r²SCAN puts the magnetic metals Cr, Fe and Co too low in energy beside many of their compounds, so one that has been made can seem unstable, most of all where that element is among its competing phases.", "r²SCAN can give a metal moments that are too large, or that the real one lacks, and can choose the wrong order."], "values": {"unscreened_plasma_energy_of_free_electrons_eV": 4.37, "least_unscreened_plasma_energy_over_polarisations_eV": 4.14, "polarisation_of_plasmon_and_onset": "along c", "lowest_plasmon_eV": 10.55, "interband_onset_eV": null, "reflectance_percent": {"450 nm": 69, "550 nm": 69, "633 nm": 67, "650 nm": 67}, "permittivity_at_633_nm": {"ε1": 1.6, "ε2": 50}, "interband_ε2": {"0.5 eV": 56, "0.75 eV": 52, "1 eV": 47, "1.25 eV": 41, "1.5 eV": 43, "2 eV": 49, "3 eV": 22, "5 eV": 7.8}, "colour_CIELAB": {"L*": 86, "a*": -2, "b*": 0, "C*": 2}, "sunlight_absorbed_by_an_opaque_piece_percent": 34, "daylight_through_a_10_nm_film_percent": 8, "width_of_hyperbolic_range_eV": 0.0, "absorption_of_a_small_sphere_in_water_um2_per_um3": {"400 to 700 nm": 7.5, "700 to 1350 nm": 2.7}, "mean_interband_ε2_from_800_to_2500_nm": 47}, "structure": {"cell": {"a": 3.582, "c": 3.757}, "sites": [["V", "1a", 0, 0, 0], ["Co", "2e", 0, 0.5, 0.5], ["Rh", "1c", 0.5, 0.5, 0]], "relaxed_in": "r²SCAN", "starting_structure": "a calculated one from the Alexandria database"}, "ground_state": {"method": "r²SCAN", "program": "dft", "energy_above_hull_meV_per_atom": 43, "magnetic_order": "ferrimagnetic"}, "notes_on_the_results": {"notes": ["The free electrons' plasma energy is 4.37 eV (4.1 across c and 4.8 along c). The plasmon is given for light polarised along c, where the crystal conducts best. That polarisation's ε₁ first rises through zero at 0.67 eV, but with an ε₂ of 50 that is too damped to count as a plasmon. The lowest zero that is sharp, or has little loss, is the plasmon at 10.55 eV.", "Up to 8 eV, the mean ε₂ of the transitions between bands has a local peak of 54 at 1.8 eV. For light polarised along c, the ε₂ of the transitions between bands is already over 1 at 0.3 eV, the lowest energy that is looked at, so no onset is given. A clear window, in which it stays under 1 just above the plasmon, is looked for only where the plasmon lies under 5 eV.", "At 633 nm, by axis, ε is 4.4 + 52i across c and −4.0 + 46i along c.", "The absorption of a small sphere of it in water has no strong, clear peak between 0.5 and 5 eV, but rises to 63 μm² per μm³ by 5 eV. The sphere's plasmon needs ε₁ near −3.5 and a small ε₂.", "From 1.86 eV to 2.11 eV, ε₁ is negative for one polarisation and positive for another, and that is the widest of several such stretches. But to count as hyperbolic it has to be larger in size than ε₂ in both, and no such range is 0.05 eV wide. Within that stretch it comes nearest at 1.96 eV, where ε is 4.3 + 52i across c and −4.0 + 46i along c."]}, "run_times": {"this_property": ["r²SCAN single point with independent-particle optics (4 atoms, 4,056 k-points, 2,028-point k-mesh for the optics, 70 bands, k·p interpolation between the k-points, spin-polarised): 2.0 min on 4 vCPUs (AMD EPYC)."]}}